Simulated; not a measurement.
{"formula": "Sr5Ir3O12", "space_group": "P-62m", "property": "Mössbauer parameters", "of": {"nucleus": "193Ir"}, "method": {"name": "r²SCAN", "program": "dft", "known_error": "These runs use the DFT code's usual PAW data, as the ground state did."}, "notes": ["The hyperfine field rests on the calculated magnetic order, leaves out its orbital and dipolar parts, which can be as large, and isn't given as a value. It has hardly been tested at this nucleus, and may be several times off.", "Spin–orbit coupling is left out, which can move the gradients at and beside Ir. In our tests it moved some heavy elements' by next to nothing, and Bi's in Bi₂Se₃ by over half.", "The gradients are those of the magnetic state, whose order, uneven filling of the orbitals or slight distortion can give a site a gradient or an asymmetry that the structure's symmetry forbids.", "The gradient at Ir depends on how its open d shell is filled, which spin–orbit coupling, left out here, can change. In our tests on four salts of Fe with nearly degenerate d orbitals, the splittings were mostly 1.6 to 3 times too large.", "The remaining notes are on the crystal's structure and ground state.", "Without a U, r²SCAN can turn an insulating oxide or halide with moments into a metal.", "The magnetic orders were compared without spin–orbit coupling, which is strong on Ir, and can change which is lowest.", "r²SCAN can give a metal moments that are too large, or that the real one lacks, and can choose the wrong order."], "caution": "The crystal's structure or ground state is in some doubt; see the notes after the results.", "values": {"sites": {"Ir": {"isomer_shift_mm_per_s": -0.2, "quadrupole_splitting_mm_per_s": 1.16, "Vzz_1e21_V_per_m2": 7.19, "asymmetry": 0.53, "Vzz_axis": "along c", "contact_hyperfine_field_T": null}}}, "structure": {"cell": {"a": 9.874, "c": 3.279}, "sites": [["Sr", "2c", "1/3", "2/3", 0], ["Sr", "3f", 0.2805, 0, 0], ["Ir", "3g", 0.6647, 0, 0.5], ["O", "3f", 0.5409, 0, 0], ["O", "3f", 0.7905, 0, 0], ["O", "6k", 0.214, 0.4416, 0.5]], "relaxed_in": "r²SCAN", "starting_structure": "a guess, made by putting other elements into another crystal's structure, and relaxing or resizing it with learned potentials"}, "ground_state": {"method": "r²SCAN", "program": "dft", "energy_above_hull_meV_per_atom": 0, "magnetic_order": "ferrimagnetic", "kind_of_order_is_decided_in_this_method": false}, "notes_on_the_results": {"notes": ["The parameters are for atoms at rest. Velocities are for the γ ray of 73 keV. The splitting has the sign of eQVzz, for the ground level's tabulated quadrupole moment Q of +751 mb (Stone, IAEA, INDC(NDS)-0833, 2021).", "At Ir the calculation gives a contact hyperfine field of −62.2 to +61.6 T, counted as positive along the crystal's net spin moment.", "By Löwdin's projections in the DFT code, Ir's d orbitals hold 6.86 electrons, and dxy + dx²−y² − (dxz + dyz)/2 − dz² is +0.20, with z along the axis of Vzz. These counts move charge from anions to cations, so they compare only between sites with like neighbours, and to about 0.03 electron. A positive imbalance makes Vzz more positive, but uneven p orbitals, which aren't counted, often outweigh it.", "The isomer shift is against Ir metal, from the density at the nucleus by a straight line that is fitted to the measured shifts of 7 sites. So few sites make the known error itself unsure, and five of them are complex ions, which we calculated in salts of our own choice.", "The remaining notes are on the crystal's structure and ground state.", "The magnetic order is undecided, since the lowest states are too close to rank with confidence."]}, "run_times": {"this_property": ["r²SCAN single point with electric field gradients (20 atoms, 931 k-points, spin-polarised): 16 min on 4 vCPUs (Intel Xeon).", "r²SCAN single point with electric field gradients on a coarser k-mesh as a check (20 atoms, 375 k-points, spin-polarised): 5.6 min on 4 vCPUs (Intel Xeon).", "r²SCAN single point (20 atoms, 576 k-points, spin-polarised): 75 s on 16 vCPUs (AMD EPYC).", "Together these used 1.8 vCPU-hours."]}}